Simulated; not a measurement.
{"formula": "PbTcO3", "space_group": "Fd-3m", "property": "phonon spectrum", "method": {"name": "harmonic phonons by finite displacements in r²SCAN", "program": "The DFT code for the forces and phonopy 4.13 for the interpolation, with our own scripts for the force constants and sums", "known_error": "In our tests on crystals that r²SCAN makes magnetic metals, the highest optical frequency at Γ, without any longitudinal shift, was typically 4% from the measured one and at worst 19% (12 crystals), but it gave a stable ferromagnet (hcp Co) a large imaginary mode in two programs."}, "notes": ["The force constants are from frozen waves at 3 distinct wavevectors, on a superlattice that is at least 14 Å across.", "The electrons are smeared by 0.15 eV, which weakens any anomaly that comes from the Fermi surface.", "The sums over the modes are given whether or not the crystal survives to each temperature, and leave out anharmonicity, thermal expansion, the electrons' part and the spins' part.", "The k-points can move a metal's low modes far: in our tests a denser mesh raised one by half in one metal, and made a large imaginary one real in another.", "The spectrum is that of this magnetic state, and weak moments that the real metal lacks could hide an instability.", "An instability that the Fermi surface causes between the calculated wavevectors could be missed, as could a weak one to a uniform strain.", "The Debye temperature is that of a Debye spectrum with the same mean frequency, and can lie far from the usual one, which rests on the sound waves.", "The dispersion's lines are in the reciprocal axes of the conventional cell, and run from Γ up to the wave that doubles the primitive cell. A point with * is interpolated, which is least sure for the lowest branches, and can make a real mode imaginary.", "The vibrations are calculated without spin–orbit coupling, which can shift them with such heavy atoms.", "The remaining notes are on the crystal's structure and ground state.", "A real form can lie above another if it is made at high pressure or temperature. DFT can also misrank two forms, as r²SCAN puts rutile above anatase, and hcp Co above bcc.", "Without a U, r²SCAN can turn an insulating oxide or halide with moments into a metal.", "r²SCAN can give a metal moments that are too large, or that the real one lacks, and can choose the wrong order."], "caution": "Some of these results are doubtful; see the notes after them.", "structure": {"origin_choice": 2, "cell": {"a": 10.37}, "sites": [["Pb", "16c", 0, 0, 0], ["Tc", "16d", 0.5, 0.5, 0.5], ["O", "48f", 0.4291, 0.125, 0.125]], "relaxed_in": "r²SCAN", "starting_structure": "a calculated one from the Materials Project"}, "values": {"has_imaginary_modes": false, "highest_frequency_cm-1": 673, "optical_frequencies_at_gamma_cm-1": [42, 42, 42, 47, 47, 47, 56, 56, 76, 76, 76, 86, 171, 171, 171, 208, 208, 236, 236, 236, 239, 239, 239, 279, 279, 279, 282, 282, 282, 311, 322, 322, 336, 336, 336, 401, 401, 401, 406, 406, 406, 411, 436, 436, 436, 496, 496, 496, 554, 554, 554, 611, 611, 611, 673, 673, 673], "frequencies_at_zone_boundary_cm-1": {"L": [33, 33, 41, 50, 50, 60, 60, 62, 67, 67, 70, 83, 98, 98, 157, 161, 161, 173, 194, 194, 217, 217, 237, 239, 239, 243, 257, 272, 294, 294, 299, 309, 309, 328, 328, 335, 335, 339, 362, 368, 368, 390, 390, 408, 411, 456, 456, 482, 495, 495, 556, 580, 586, 586, 594, 594, 612, 644, 672, 672], "X": [37, 37, 53, 53, 53, 53, 53, 53, 66, 66, 80, 80, 113, 113, 156, 156, 184, 184, 197, 197, 204, 204, 220, 220, 263, 263, 270, 270, 286, 286, 295, 295, 311, 311, 331, 331, 344, 344, 363, 363, 376, 376, 396, 396, 422, 422, 485, 485, 498, 498, 584, 584, 585, 585, 603, 603, 615, 615, 669, 669]}, "dispersion_cm-1": {"(ζ, 0, 0)": {"ζ = 0": [0, 0, 0, 42, 42, 42, 47, 47, 47, 56, 56, 76, 76, 76, 86, 171, 171, 171, 208, 208, 236, 236, 236, 239, 239, 239, 279, 279, 279, 282, 282, 282, 311, 322, 322, 336, 336, 336, 401, 401, 401, 406, 406, 406, 411, 436, 436, 436, 496, 496, 496, 554, 554, 554, 611, 611, 611, 673, 673, 673], "ζ = 1/2*": [34, 34, 45, 45, 47, 47, 56, 58, 58, 67, 74, 83, 93, 93, 123, 159, 159, 176, 198, 211, 218, 218, 234, 234, 244, 255, 274, 278, 286, 286, 295, 295, 297, 305, 335, 340, 340, 342, 363, 381, 381, 391, 407, 419, 419, 419, 467, 468, 497, 497, 534, 562, 566, 566, 604, 609, 609, 663, 672, 672], "ζ = 1": [37, 37, 53, 53, 53, 53, 53, 53, 66, 66, 80, 80, 113, 113, 156, 156, 184, 184, 197, 197, 204, 204, 220, 220, 263, 263, 270, 270, 286, 286, 295, 295, 311, 311, 331, 331, 344, 344, 363, 363, 376, 376, 396, 396, 422, 422, 485, 485, 498, 498, 584, 584, 585, 585, 603, 603, 615, 615, 669, 669]}, "(ζ, ζ, 0)": {"ζ = 0": [0, 0, 0, 42, 42, 42, 47, 47, 47, 56, 56, 76, 76, 76, 86, 171, 171, 171, 208, 208, 236, 236, 236, 239, 239, 239, 279, 279, 279, 282, 282, 282, 311, 322, 322, 336, 336, 336, 401, 401, 401, 406, 406, 406, 411, 436, 436, 436, 496, 496, 496, 554, 554, 554, 611, 611, 611, 673, 673, 673], "ζ = 1/2*": [32, 40, 44, 45, 50, 53, 60, 63, 65, 65, 72, 81, 102, 118, 141, 153, 160, 178, 185, 205, 219, 221, 234, 237, 250, 253, 261, 265, 282, 296, 300, 301, 314, 317, 329, 336, 340, 345, 347, 367, 381, 381, 403, 407, 408, 454, 461, 476, 493, 502, 561, 561, 572, 589, 596, 606, 608, 651, 671, 672], "ζ = 1": [37, 37, 53, 53, 53, 53, 53, 53, 66, 66, 80, 80, 113, 113, 156, 156, 184, 184, 197, 197, 204, 204, 220, 220, 263, 263, 270, 270, 286, 286, 295, 295, 311, 311, 331, 331, 344, 344, 363, 363, 376, 376, 396, 396, 422, 422, 485, 485, 498, 498, 584, 584, 585, 585, 603, 603, 615, 615, 669, 669]}, "(ζ, ζ, ζ)": {"ζ = 0": [0, 0, 0, 42, 42, 42, 47, 47, 47, 56, 56, 76, 76, 76, 86, 171, 171, 171, 208, 208, 236, 236, 236, 239, 239, 239, 279, 279, 279, 282, 282, 282, 311, 322, 322, 336, 336, 336, 401, 401, 401, 406, 406, 406, 411, 436, 436, 436, 496, 496, 496, 554, 554, 554, 611, 611, 611, 673, 673, 673], "ζ = 1/4*": [28, 28, 41, 46, 46, 47, 57, 57, 61, 61, 69, 84, 84, 85, 117, 164, 167, 167, 203, 203, 223, 223, 240, 241, 241, 246, 269, 275, 289, 289, 292, 292, 305, 318, 318, 337, 342, 342, 377, 381, 381, 399, 399, 409, 411, 449, 449, 463, 495, 495, 529, 555, 565, 565, 607, 607, 612, 666, 673, 673], "ζ = 1/2": [33, 33, 41, 50, 50, 60, 60, 62, 67, 67, 70, 83, 98, 98, 157, 161, 161, 173, 194, 194, 217, 217, 237, 239, 239, 243, 257, 272, 294, 294, 299, 309, 309, 328, 328, 335, 335, 339, 362, 368, 368, 390, 390, 408, 411, 456, 456, 482, 495, 495, 556, 580, 586, 586, 594, 594, 612, 644, 672, 672]}}, "density_of_states": {"bin_width_cm-1": 40, "percent_of_modes": [3, 16, 4, 4, 6, 8, 7, 9, 9, 7, 4, 4, 4, 1, 7, 4, 4]}, "mean_frequency_cm-1": 303, "mean_frequency_by_element_cm-1": {"Pb": 59, "Tc": 255, "O": 400}, "debye_temperature_of_the_mean_frequency_K": 581, "widest_gap_cm-1": 8, "branch_groups": [{"branches": 48, "range_cm-1": [0, 485], "kinetic_energy_percent": {"O": 51, "Pb": 25, "Tc": 24}}, {"branches": 12, "range_cm-1": [493, 673], "kinetic_energy_percent": {"O": 97}}], "zero_point_energy_meV_per_atom": 56.3, "vibrational_free_energy_meV_per_atom": {"50 K": 56, "100 K": 52, "200 K": 39, "298 K": 17, "600 K": -89, "1000 K": -285}, "vibrational_entropy_J_per_K_mol_atoms": {"50 K": 3.7, "100 K": 8.6, "200 K": 17.8, "298 K": 25.2, "600 K": 40.7, "1000 K": 53.0}, "isochoric_heat_capacity_J_per_K_mol_atoms": {"50 K": 5.1, "100 K": 9.7, "200 K": 16.7, "298 K": 20.2, "600 K": 23.5, "1000 K": 24.4}, "isochoric_specific_heat_at_298_K_J_per_g_K": 0.286, "mean_on_site_force_constant_N_per_m": {"Pb": 54, "Tc": 458, "O": 173}, "rms_displacement_along_one_axis_at_298_K_Å": {"Pb": 0.116, "Tc": 0.055, "O": 0.08}, "rms_displacement_along_one_axis_at_0_K_Å": {"Pb": 0.039, "Tc": 0.03, "O": 0.057}}, "ground_state": {"method": "r²SCAN", "program": "dft", "energy_above_hull_meV_per_atom": 35, "magnetic_order": "ferromagnetic"}, "notes_on_the_results": {"notes": ["The zone's boundary is listed only where a wave doubles the cell. The softest mode there has 99% of its kinetic energy on Pb, and moves the atoms mostly across the wavevector. Pb moves furthest.", "It's calculated as a metal, without LO–TO splitting, so if the real crystal has a gap, the top of each band of modes may be too low.", "The forces are those of its calculated ferromagnetic order at 0 K.", "The remaining notes are on the crystal's structure and ground state.", "Another structure of this formula, one from our own calculations in space group Imma, lies 23 meV per atom below the crystal."]}, "run_times": {"this_property": ["r²SCAN single point, 19 runs (spin-polarised): from 20 s (20 atoms, 8×8×8 k-mesh) to 11 min (40 atoms, 256 k-points) on 16 vCPUs, summing to 1.8 h.", "phonopy, phonon spectrum and thermal properties from given force constants (20 atoms): 2 s on 4 vCPUs (AMD EPYC).", "phonopy, phonon density of states from given force constants (20 atoms): 2 s on 4 vCPUs (AMD EPYC).", "phonopy, phonon dispersion from given force constants (20 atoms): 2 s on 4 vCPUs (AMD EPYC).", "Together these used 29 vCPU-hours."]}}